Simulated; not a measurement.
{"material": "amorphous Ge₄₆Se₅₄", "family": "infrared chalcogenide glasses", "design": {"base": "Se", "second": "Ge", "second_percent": 46, "third": null, "third_percent": 0, "fourth": null, "fourth_percent": 0}, "nominal_atomic_percent": {"Ge": 46.0, "Se": 54.0}, "method": "One cell of this glass, which learned potentials quenched from the melt and DFT then relaxed. One cell's values scatter about the glass's. The melts were cooled under a load, which was chosen to bring six trial glasses near their measured densities. So fast a quench leaves more disorder than a real glass has, and the composition may really crystallise or unmix. VASP then calculated the cells in r²SCAN+rVV10 at one k-point, without spin. A cell counts as relaxed if no force is over 0.15 eV/Å. A learned potential proposes how the ions follow a strain or a field, and directions in which it slides are pinned. That can leave one cell's modulus a fifth too high. The moduli are Voigt's averages, an upper bound. Neighbours are counted within 0.4 Å of the sum of their covalent radii but not across four-membered rings, and their means are over the atoms. The mean bond length averages each kind of bond's median. The formation energy is from the elements' crystals and molecules, whose runs had their own cutoff and k-meshes, with no correction. The electrons' responses are plain r²SCAN's. The spectrum is of independent electrons on a finer mesh, with the empty bands raised by HSE06's shift. Tauc's line is fitted where α is 100,000 to 400,000 per cm. The index is at 1550 nm, from that spectrum alone. The index leaves out the defects' absorption, below the Tauc gap or under 0.25 eV in r²SCAN. A nearly gapless cell's index can be a fifth from the others'.", "check_against_measurements": {"summary": "Against measurements on chalcogenide films and glasses, this method's mean error, and its root-mean-square error in a change, were: density 3% low and 4% (32 cases, and 1 with no value); Young's modulus 14% low and 20% (32 cases); index 7% high and 11% (18 cases); dielectric constant κ 4% high and 24% (8 cases, and 2 with no value); Tauc gap 22% low and 29% (27 cases). Over amorphous materials of all sorts, they were 1% high and 2% for 50 bond lengths, and 1% high and 13% for 53 coordination numbers. Between like materials the Tauc gap did no better than predicting no change. There were too few cases to judge dielectric constant κ. No formation energy or thermal conductivity was compared.", "properties": {"density": {"bar": "met", "least_change_taken_as_resolved": "10%"}, "Young's modulus": {"bar": "missed, with an error in a change of 20%, against a bar of 13% and 44% for predicting no change", "least_change_taken_as_resolved": "22%"}, "refractive index": {"bar": "missed, with an error in a change of 11%, against a bar of 3.5% and 22% for predicting no change", "least_change_taken_as_resolved": "13%"}, "mean bond length": {"bar": "missed, with an error in a change of 2.7% among films, against a bar of 2% and 22% for predicting no change", "least_change_taken_as_resolved": "4%"}, "mean coordination number": {"bar": "missed, with an error in a change of 13% (15% among films), against a bar of 10% and 69% for predicting no change", "least_change_taken_as_resolved": "17%"}}, "failed": {"Tauc gap, between like materials": "an error in a change of 29%, against a bar of 9% and 24% for predicting no change"}}, "atoms_in_the_cell": {"Ge": 46, "Se": 54}, "density_g_per_cm3": 4.753, "youngs_modulus_gpa": 28.652, "mean_coordination": 2.86, "mean_bond_length_angstrom": 2.469, "formation_energy_ev_per_atom": -0.149, "static_dielectric_constant": 19.754, "refractive_index": 3.239, "tauc_gap_ev": 1.159, "bulk_modulus_gpa": 21.522, "shear_modulus_gpa": 11.209, "electronic_dielectric_constant": 9.544, "hse06_gap_between_levels_at_gamma_ev": 1.04, "failures": [], "structure_from_the_learned_potential": {"cubic_cell_side_angstrom": 13.848, "positions_angstrom": {"Ge": [[11.176, 8.543, 1.041], [4.717, 11.365, 1.089], [0.603, 9.906, 6.335], [12.63, 7.951, 2.975], [5.204, 4.075, 3.904], [10.456, 8.439, 7.982], [4.241, 1.059, 1.036], [12.792, 10.606, 9.94], [9.275, 7.009, 0.393], [7.733, 5.381, 11.559], [2.804, 13.131, 10.425], [8.914, 2.55, 7.471], [8.645, 0.389, 10.285], [1.125, 4.584, 8.068], [5.745, 1.477, 12.78], [1.071, 1.802, 5.848], [2.236, 7.874, 11.745], [11.589, 5.496, 11.402], [1.476, 9.284, 1.285], [6.419, 13.769, 7.738], [12.396, 9.152, 5.198], [3.286, 12.018, 7.271], [4.174, 5.479, 11.926], [2.59, 10.902, 3.92], [4.581, 8.778, 6.847], [9.181, 7.455, 3.964], [11.877, 13.704, 12.046], [12.484, 2.041, 8.725], [8.15, 12.047, 0.76], [5.933, 7.528, 0.166], [11.934, 9.006, 11.643], [12.744, 3.091, 3.078], [6.398, 0.902, 2.417], [5.809, 5.839, 5.562], [1.426, 3.574, 10.968], [6.455, 6.11, 8.67], [9.017, 2.786, 4.121], [0.885, 9.638, 8.809], [13.586, 1.927, 13.508], [7.641, 2.721, 10.654], [9.748, 13.485, 2.672], [8.282, 8.425, 6.506], [2.941, 2.351, 2.745], [12.266, 4.051, 5.848], [5.106, 13.116, 11.634], [10.442, 10.639, 4.714]], "Se": [[9.505, 9.651, 2.692], [5.755, 11.075, 12.835], [9.721, 4.899, 13.173], [12.007, 2.217, 11.717], [0.824, 7.125, 2.067], [7.959, 0.454, 4.303], [8.524, 10.895, 6.039], [11.099, 10.754, 8.314], [2.949, 12.91, 1.151], [13.404, 3.934, 0.873], [7.879, 5.447, 6.637], [4.224, 2.077, 4.797], [7.89, 8.084, 12.592], [9.599, 0.206, 8.149], [6.545, 2.395, 8.434], [12.758, 7.219, 12.954], [9.76, 12.735, 11.803], [3.367, 4.695, 2.51], [6.78, 8.621, 8.433], [3.786, 9.327, 2.009], [12.421, 1.535, 6.15], [10.53, 1.961, 2.229], [0.326, 10.883, 2.49], [0.986, 7.454, 9.738], [12.833, 13.616, 0.381], [0.944, 4.325, 5.546], [11.147, 6.069, 3.171], [12.221, 7.342, 6.739], [4.301, 5.792, 7.343], [5.942, 4.995, 13.425], [5.842, 8.053, 4.739], [0.788, 1.336, 3.214], [1.152, 12.274, 6.233], [6.424, 11.794, 2.63], [3.051, 10.654, 9.294], [12.479, 4.58, 8.43], [2.18, 5.961, 13.143], [5.029, 11.257, 5.981], [13.398, 12.829, 10.427], [1.922, 1.752, 12.616], [6.845, 12.585, 9.952], [11.076, 10.382, 13.376], [2.21, 8.695, 5.135], [7.032, 3.369, 2.476], [7.669, 6.617, 2.118], [9.577, 3.785, 9.556], [10.379, 7.628, 10.356], [11.443, 12.7, 4.207], [3.872, 0.225, 8.244], [4.578, 7.744, 11.181], [1.19, 2.11, 8.85], [3.856, 3.796, 10.375], [7.715, 0.697, 0.325], [1.499, 9.88, 12.791]]}}, "structure_relaxed_by_dft": {"cubic_cell_side_angstrom": 13.851, "positions_angstrom": {"Ge": [[10.997, 8.671, 1.458], [4.624, 11.422, 0.998], [0.645, 9.952, 6.392], [12.562, 7.816, 3.158], [5.071, 4.083, 3.723], [10.724, 8.572, 8.206], [3.907, 1.157, 0.754], [12.965, 10.706, 10.151], [9.243, 7.174, 0.51], [8.055, 6.11, 11.334], [2.915, 13.108, 10.3], [9.113, 2.595, 7.589], [8.741, 0.018, 10.062], [0.813, 4.573, 8.142], [5.8, 1.616, 12.495], [1.068, 1.841, 5.844], [2.277, 7.874, 11.681], [11.803, 5.637, 11.564], [1.469, 9.21, 1.341], [6.421, 13.667, 7.492], [12.472, 9.134, 5.276], [3.36, 12.012, 7.184], [4.296, 5.51, 11.665], [2.62, 10.916, 3.882], [4.659, 8.731, 6.826], [8.775, 7.22, 4.435], [11.855, 13.712, 12.144], [12.487, 1.848, 8.814], [8.046, 12.065, 0.606], [5.94, 7.546, 13.832], [12.111, 9.152, 11.936], [12.606, 3.097, 3.17], [6.212, 0.886, 2.298], [5.673, 5.816, 5.38], [1.427, 3.64, 10.951], [6.46, 5.864, 8.49], [8.879, 2.837, 3.983], [0.947, 9.702, 8.873], [13.514, 1.973, 13.639], [7.574, 2.142, 10.607], [9.681, 13.473, 2.616], [8.685, 8.534, 6.741], [2.778, 2.243, 2.721], [12.042, 3.905, 5.887], [5.257, 13.162, 11.375], [10.548, 10.658, 4.79]], "Se": [[9.297, 9.612, 3.013], [5.775, 11.179, 12.767], [9.723, 5.165, 13.106], [11.905, 2.233, 11.872], [0.779, 7.08, 2.213], [7.885, 0.492, 4.217], [8.74, 10.939, 6.301], [11.265, 10.898, 8.518], [2.786, 12.86, 1.054], [13.396, 3.994, 0.993], [7.779, 5.228, 6.34], [4.121, 2.142, 4.784], [8.032, 8.443, 12.697], [9.801, 0.191, 7.975], [6.657, 2.26, 8.319], [12.917, 7.273, 13.102], [9.831, 12.549, 11.781], [3.178, 4.615, 2.377], [6.953, 8.372, 8.398], [3.809, 9.317, 1.969], [12.467, 1.388, 6.264], [10.472, 1.965, 2.161], [0.342, 10.83, 2.557], [0.989, 7.468, 9.698], [12.762, 13.643, 0.507], [0.73, 4.372, 5.596], [11.076, 6.017, 3.553], [12.387, 7.378, 6.948], [4.225, 5.76, 7.21], [6.234, 5.086, 12.944], [5.85, 8.08, 4.681], [0.63, 1.253, 3.318], [1.199, 12.317, 6.205], [6.356, 11.801, 2.536], [3.185, 10.666, 9.243], [12.179, 4.407, 8.493], [2.402, 5.968, 13.083], [5.115, 11.225, 5.922], [13.615, 12.896, 10.726], [1.871, 1.77, 12.714], [6.869, 12.32, 9.653], [11.189, 10.456, 13.713], [2.278, 8.722, 5.212], [6.921, 3.412, 2.311], [7.408, 6.844, 1.948], [9.337, 3.633, 9.925], [10.558, 7.772, 10.516], [11.456, 12.712, 4.136], [3.937, 0.247, 8.13], [4.552, 7.774, 10.846], [1.192, 2.106, 8.887], [3.814, 3.724, 10.252], [7.625, 0.725, 0.198], [1.56, 9.856, 12.823]]}}, "run_times": ["melt and quench on a learned NEP in LAMMPS, and an anneal on PET-MAD-S 1.6, 6 runs (100 atoms): 756 to 1,267 s each on 4 vCPUs (AMD EPYC, Intel Xeon).", "r²SCAN+rVV10 relaxation in VASP, 6 runs (100 atoms): 321 to 1,048 s each on 16 vCPUs (AMD EPYC, Intel Xeon).", "r²SCAN response to a field in VASP, 4 runs (100 atoms): 1,077 to 2,839 s each on 16 vCPUs (AMD EPYC, Intel Xeon).", "r²SCAN+rVV10 force constants in VASP, 4 runs (100 atoms): 495 to 800 s each on 16 vCPUs (AMD EPYC).", "r²SCAN+rVV10 elastic constants in VASP, 6 runs (100 atoms): 774 to 1,300 s each on 16 vCPUs (AMD EPYC, Intel Xeon).", "HSE06 levels in VASP, 4 runs (100 atoms): 120 to 231 s each on 16 vCPUs (AMD EPYC, Intel Xeon).", "r²SCAN optical spectrum in VASP, 4 runs (100 atoms): 420 to 1,286 s each on 16 vCPUs (AMD EPYC, Intel Xeon)."]}